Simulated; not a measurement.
{"formula": "FeTa3(PO4)6", "space_group": "R3", "property": "effective masses", "method": {"name": "r²SCAN+U without spin–orbit coupling or phonons, as the bare bands' conductivity masses, averaged over each edge's carriers at 300 K", "program": "The DFT code and BoltzTraP2 26.3.1"}, "notes": ["A carrier's mass is the harmonic mean over directions.", "The distance to the next band is the least at one k-point, among the states within 0.1 eV of the edge.", "A density-of-states mass is that of one band with both spins which would hold as many carriers.", "The moments are held in their order, which a real crystal may have lost at 300 K. Another order, even of nearly the same energy, can halve or double a heavy mass.", "Values are capped at 50 mₑ. A heavier mass is only rough, and the interpolation's noise can make it far too light.", "These masses can depend strongly on the U, and with the same U two codes differed by a quarter in one of our tests. Real carriers in such a crystal may hop as small polarons, which are left out.", "Coordinates of k are in the reciprocal axes of the conventional cell.", "The remaining notes are on the crystal's structure and ground state.", "In our tests on oxides, the gap in r²SCAN with a U missed measured ones by 0.5 eV on average, and was about as often too wide as too narrow.", "r²SCAN+U can choose the wrong magnetic order, or give one to a crystal that really has none."], "caution": "Some of these results are doubtful; see the notes after them.", "values": {"electron_mass_mₑ": "over 50", "electron_masses_by_direction_mₑ": {"in the ab plane": "over 50", "along c": "over 50"}, "electron_density_of_states_mass_mₑ": 22, "effective_density_of_conduction_states_at_300_K_per_cm3": 2.6e+21, "conduction_bottom_at": "zone-boundary point k = (0, 0, 1.5)", "distance_to_the_next_conduction_band_of_its_spin_eV": 0.0, "distance_to_the_conduction_bottom_of_the_other_spin_eV": 0.86, "hole_mass_mₑ": 10, "hole_masses_by_direction_mₑ": {"in the ab plane": 17, "along c": 5.7}, "hole_density_of_states_mass_mₑ": 12, "effective_density_of_valence_states_at_300_K_per_cm3": 1e+21, "valence_top_at": "near k = (0.07, 0, 0.67)", "distance_to_the_next_valence_band_of_its_spin_eV": 0.0, "distance_to_the_valence_top_of_the_other_spin_eV": 0.02}, "structure": {"cell": {"a": 8.631, "c": 22.273}, "sites": [["Fe", "3a", 0, 0, 0.001], ["Ta", "3a", 0, 0, 0.2174], ["Ta", "3a", 0, 0, 0.5004], ["Ta", "3a", 0, 0, 0.7157], ["P", "9b", 0.0029, 0.2803, 0.1065], ["P", "9b", 0.0039, 0.717, 0.6092], ["O", "9b", 0.0119, 0.8229, 0.5525], ["O", "9b", 0.0169, 0.824, 0.2669], ["O", "9b", 0.0473, 0.2086, 0.7636], ["O", "9b", 0.0537, 0.21, 0.0534], ["O", "9b", 0.1512, 0.4749, 0.1185], ["O", "9b", 0.1756, 0.7179, 0.6171], ["O", "9b", 0.1614, 0.4717, 0.8309], ["O", "9b", 0.1753, 0.711, 0.3296]], "relaxed_in": "r²SCAN+U (U = 2.5 eV on Fe)", "starting_structure": "a guess, made by putting other elements into another crystal's structure, and relaxing or resizing it with learned potentials"}, "ground_state": {"method": "r²SCAN+U", "program": "dft", "energy_above_hull_meV_per_atom": 0, "magnetic_order": "ferromagnetic", "kind_of_order_is_decided_in_this_method": false}, "notes_on_the_results": {"notes": ["Electrons, whose edge lies at the zone-boundary point k = (0, 0, 1.5): 440 mₑ in the ab plane and 180 along c, with a harmonic mean of 290. Their density-of-states mass, that of one band with both spins which would hold as many carriers as all their valleys do, is 22.1 mₑ. At the edge's own wavevector, the next band of its spin lies 0.05 eV higher. Among the states within 0.1 eV of the edge, that vertical distance falls to zero. The other spin's edge lies about 0.86 eV higher.", "The remaining notes are on the crystal's structure and ground state.", "The magnetic order is undecided, since the lowest states are too close to rank with confidence. The spins lie 8.6 Å or more apart and hardly couple, so they would be paramagnetic at all but the lowest temperatures."], "on_the_method": {"known_error": "We have no test on magnets or on bands as narrow as its electrons' and holes', whose masses depend strongly on the functional and the U, and whose real carriers often hop as small polarons."}}, "run_times": {"this_property": ["r²SCAN+U single point with band energies, 7 runs (34 atoms, 98 k-points, spin-polarised): from 34 s (bands at 1 k-point) to 4.2 min (bands at 320 k-points) on 16 vCPUs (AMD EPYC), summing to 16 min.", "BoltzTraP2, band interpolation and Boltzmann transport (34 atoms, 16 bands, 286 irreducible k-points): 14 s on 4 vCPUs (AMD EPYC).", "Together these used 4.3 vCPU-hours."]}}